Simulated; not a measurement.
{"material": "amorphous B₂Ti₂O₇ on GaN", "family": "amorphous insulators on GaN and silicon carbide", "design": {"channel": "GaN", "host": "B", "guest": "Ti", "share": 0.5, "nitrogen": 0}, "what": "one periodic stack of amorphous B₂Ti₂O₇ and GaN(0001), with two interfaces", "formula": "Ga120Ti22B22H18N120O86", "method": "Quenched from the melt with the learned potential PET-MAD, and partly relaxed in r²SCAN with the channel's inner planes held. The barriers use this stack's line-up, HSE06 edges for the channel, and dielectric-dependent PBE0 edges for the vibrating glass. The channel is two mirrored halves, whose backs are capped with hydrogen and face each other across a gap.", "check_against_measurements": {"summary": "Barriers for holes were compared with 18 photoemission values from three groups, mostly of simple oxides on GaN. A change of insulator within one group's values was 0.63 eV off, against 1.03 eV for predicting no change, but among the metal oxides alone it was hardly better than predicting no change. Barriers for electrons failed the same check (1.6 eV off, no better than no change), and oxynitrides, the interface's own dipole and the other properties are unchecked.", "properties": {"barrier for holes": {"bar": "missed, with an error in a change of 0.63 eV, where 0.5 was allowed and predicting no change gives 1.03", "least_change_taken_as_resolved": "0.65 eV"}}, "failed": {"barrier for electrons": "an error in a change of 1.63 eV, against a bar of 0.50 and 1.60 for predicting no change"}}, "known_limit": "Against 12 measured cases on GaN and SiC, ten of this method's conduction edges were within about 0.8 eV, as often high as low. MgO's was about 3 eV too low, and that of an oxide of Al and Ti 1.5 eV too high. So a change in the barrier for electrons between insulators was no better than predicting none.", "caveats": ["By our own rule, a cell is partly crystallised if its cations' strongest Bragg peak is over half a perfect crystal's. Glassy ones have 0.15 to 0.4 of it, and some lie between.", "The hybrid's gaps of these glasses can miss those of real films by about 2 eV either way. Silica's is 9.9 eV against a measured 8.9 (Afanas'ev and Stesmans, 2000), and MgO's barriers on GaN are 2.3 eV for holes and 0.1 for electrons, against a measured 1.2 and 2.8 (Supardan and colleagues, 2019)."], "against_photoemission": "This very pair wasn't compared. In the check's TiO₂ on GaN, the insulator's conduction edge over the channel's valence edge is 0.53 eV above one group's measured value, and the barrier for holes is 0.34 eV above one group's measured value. This design may miss by another amount.", "quench_ps": 13.8, "partly_crystallised": false, "strongest_bragg_peak_of_the_cations": 0.163, "barriers_ev": {"electrons": 1.577, "holes": 1.441}, "r2scan_gap_at_one_k_point_ev": 2.421, "largest_force_left_ev_angstrom": 0.09, "structure_from_learned_potential": {"lattice_angstrom": [[9.567, 5.524, 0.0], [-9.567, 5.524, 0.0], [0.0, 0.0, 46.194]], "sites_fractional": [["Ga", 0.9978, 0.5043, 0.6077], ["Ga", 0.1641, 0.8368, 0.6075], ["Ga", 0.0017, 0.0081, 0.6077], ["Ga", 0.1653, 0.3421, 0.6063], ["Ga", 0.3371, 0.6751, 0.6061], ["Ga", 0.3218, 0.1699, 0.6112], ["Ga", 0.4951, 0.5002, 0.6058], ["Ga", 0.6749, 0.8296, 0.6062], ["Ga", 0.4974, 0.001, 0.6069], ["Ga", 0.6645, 0.3367, 0.6078], ["Ga", 0.8255, 0.6768, 0.606], ["Ga", 0.8321, 0.1701, 0.6053], ["N", 0.1675, 0.671, 0.5942], ["N", 0.3301, 0.0056, 0.5948], ["N", 0.1649, 0.1752, 0.5927], ["N", 0.3323, 0.5072, 0.5921], ["N", 0.5081, 0.8374, 0.5937], ["N", 0.4935, 0.3305, 0.5952], ["N", 0.6573, 0.6605, 0.5901], ["N", 0.8327, 0.0023, 0.5936], ["N", 0.6627, 0.1682, 0.5933], ["N", 0.8308, 0.5088, 0.5942], ["N", 0.9985, 0.8382, 0.5939], ["N", 0.9973, 0.3381, 0.5927], ["Ga", 0.1666, 0.667, 0.5514], ["Ga", 0.3327, 0.0017, 0.552], ["Ga", 0.1672, 0.168, 0.5513], ["Ga", 0.3334, 0.5009, 0.5506], ["Ga", 0.5016, 0.8337, 0.5512], ["Ga", 0.4984, 0.332, 0.5521], ["Ga", 0.6654, 0.6655, 0.5494], ["Ga", 0.8337, 0.0003, 0.5511], ["Ga", 0.6659, 0.1668, 0.5511], ["Ga", 0.8328, 0.5011, 0.5516], ["Ga", 0.0, 0.8341, 0.5513], ["Ga", 0.0004, 0.3342, 0.5509], ["N", 0.0, 0.5, 0.5373], ["N", 0.1667, 0.8333, 0.5373], ["N", 0.0, 0.0, 0.5373], ["N", 0.1667, 0.3333, 0.5373], ["N", 0.3333, 0.6667, 0.5373], ["N", 0.3333, 0.1667, 0.5373], ["N", 0.5, 0.5, 0.5373], ["N", 0.6667, 0.8333, 0.5373], ["N", 0.5, 0.0, 0.5373], ["N", 0.6667, 0.3333, 0.5373], ["N", 0.8333, 0.6667, 0.5373], ["N", 0.8333, 0.1667, 0.5373], ["Ga", 0.0, 0.5, 0.4949], ["Ga", 0.1667, 0.8333, 0.4949], ["Ga", 0.0, 0.0, 0.4949], ["Ga", 0.1667, 0.3333, 0.4949], ["Ga", 0.3333, 0.6667, 0.4949], ["Ga", 0.3333, 0.1667, 0.4949], ["Ga", 0.5, 0.5, 0.4949], ["Ga", 0.6667, 0.8333, 0.4949], ["Ga", 0.5, 0.0, 0.4949], ["Ga", 0.6667, 0.3333, 0.4949], ["Ga", 0.8333, 0.6667, 0.4949], ["Ga", 0.8333, 0.1667, 0.4949], ["N", 0.1667, 0.6667, 0.4811], ["N", 0.3333, 1.0, 0.4811], ["N", 0.1667, 0.1667, 0.4811], ["N", 0.3333, 0.5, 0.4811], ["N", 0.5, 0.8333, 0.4811], ["N", 0.5, 0.3333, 0.4811], ["N", 0.6667, 0.6667, 0.4811], ["N", 0.8333, 1.0, 0.4811], ["N", 0.6667, 0.1667, 0.4811], ["N", 0.8333, 0.5, 0.4811], ["N", 0.0, 0.8333, 0.4811], ["N", 1.0, 0.3333, 0.4811], ["Ga", 0.1667, 0.6667, 0.4387], ["Ga", 0.3333, 1.0, 0.4387], ["Ga", 0.1667, 0.1667, 0.4387], ["Ga", 0.3333, 0.5, 0.4387], ["Ga", 0.5, 0.8333, 0.4387], ["Ga", 0.5, 0.3333, 0.4387], ["Ga", 0.6667, 0.6667, 0.4387], ["Ga", 0.8333, 1.0, 0.4387], ["Ga", 0.6667, 0.1667, 0.4387], ["Ga", 0.8333, 0.5, 0.4387], ["Ga", 0.0, 0.8333, 0.4387], ["Ga", 1.0, 0.3333, 0.4387], ["N", 0.0, 0.5, 0.4249], ["N", 0.1667, 0.8333, 0.4249], ["N", 0.0, 0.0, 0.4249], ["N", 0.1667, 0.3333, 0.4249], ["N", 0.3333, 0.6667, 0.4249], ["N", 0.3333, 0.1667, 0.4249], ["N", 0.5, 0.5, 0.4249], ["N", 0.6667, 0.8333, 0.4249], ["N", 0.5, 0.0, 0.4249], ["N", 0.6667, 0.3333, 0.4249], ["N", 0.8333, 0.6667, 0.4249], ["N", 0.8333, 0.1667, 0.4249], ["Ga", 0.0, 0.5, 0.3825], ["Ga", 0.1667, 0.8333, 0.3825], ["Ga", 0.0, 0.0, 0.3825], ["Ga", 0.1667, 0.3333, 0.3825], ["Ga", 0.3333, 0.6667, 0.3825], ["Ga", 0.3333, 0.1667, 0.3825], ["Ga", 0.5, 0.5, 0.3825], ["Ga", 0.6667, 0.8333, 0.3825], ["Ga", 0.5, 0.0, 0.3825], ["Ga", 0.6667, 0.3333, 0.3825], ["Ga", 0.8333, 0.6667, 0.3825], ["Ga", 0.8333, 0.1667, 0.3825], ["N", 0.1667, 0.6667, 0.3686], ["N", 0.3333, 1.0, 0.3686], ["N", 0.1667, 0.1667, 0.3686], ["N", 0.3333, 0.5, 0.3686], ["N", 0.5, 0.8333, 0.3686], ["N", 0.5, 0.3333, 0.3686], ["N", 0.6667, 0.6667, 0.3686], ["N", 0.8333, 1.0, 0.3686], ["N", 0.6667, 0.1667, 0.3686], ["N", 0.8333, 0.5, 0.3686], ["N", 0.0, 0.8333, 0.3686], ["N", 1.0, 0.3333, 0.3686], ["H", 0.3333, 1.0, 0.3466], ["H", 0.1667, 0.1667, 0.3466], ["H", 0.3333, 0.5, 0.3466], ["H", 0.5, 0.8333, 0.3466], ["H", 0.6667, 0.6667, 0.3466], ["H", 0.6667, 0.1667, 0.3466], ["H", 0.8333, 0.5, 0.3466], ["H", 0.0, 0.8333, 0.3466], ["H", 1.0, 0.3333, 0.3466], ["Ga", 0.0024, 0.5033, 0.9992], ["Ga", 0.1707, 0.83, 0.0004], ["Ga", 0.0, 0.9975, 0.9998], ["Ga", 0.1616, 0.3245, 0.9972], ["Ga", 0.3323, 0.6619, 0.0009], ["Ga", 0.3339, 0.1611, 0.0011], ["Ga", 0.5012, 0.4973, 0.9979], ["Ga", 0.6672, 0.8359, 1.0], ["Ga", 0.4974, 0.9947, 0.0028], ["Ga", 0.6634, 0.3296, 0.0008], ["Ga", 0.8372, 0.6682, 0.0062], ["Ga", 0.8305, 0.1647, 0.9991], ["N", 0.1679, 0.6646, 0.0153], ["N", 0.3326, 0.9961, 0.0158], ["N", 0.1664, 0.1619, 0.0135], ["N", 0.3319, 0.4912, 0.0123], ["N", 0.4993, 0.8274, 0.0151], ["N", 0.4979, 0.3326, 0.0139], ["N", 0.6677, 0.6673, 0.013], ["N", 0.8338, 0.0004, 0.0138], ["N", 0.6655, 0.1651, 0.0144], ["N", 0.832, 0.4978, 0.014], ["N", 0.0051, 0.8319, 0.0148], ["N", 0.998, 0.3324, 0.0121], ["Ga", 0.167, 0.6667, 0.0565], ["Ga", 0.3331, 0.9995, 0.057], ["Ga", 0.1668, 0.1665, 0.0558], ["Ga", 0.3327, 0.4979, 0.0552], ["Ga", 0.4995, 0.8321, 0.0567], ["Ga", 0.4995, 0.3335, 0.056], ["Ga", 0.6651, 0.6666, 0.0564], ["Ga", 0.8334, 0.0004, 0.0559], ["Ga", 0.667, 0.1665, 0.0564], ["Ga", 0.8337, 0.4985, 0.0567], ["Ga", 0.0026, 0.8348, 0.057], ["Ga", 0.0002, 0.3333, 0.0551], ["N", 0.0, 0.5, 0.0701], ["N", 0.1667, 0.8333, 0.0701], ["N", 0.0, 0.0, 0.0701], ["N", 0.1667, 0.3333, 0.0701], ["N", 0.3333, 0.6667, 0.0701], ["N", 0.3333, 0.1667, 0.0701], ["N", 0.5, 0.5, 0.0701], ["N", 0.6667, 0.8333, 0.0701], ["N", 0.5, 0.0, 0.0701], ["N", 0.6667, 0.3333, 0.0701], ["N", 0.8333, 0.6667, 0.0701], ["N", 0.8333, 0.1667, 0.0701], ["Ga", 0.0, 0.5, 0.1124], ["Ga", 0.1667, 0.8333, 0.1124], ["Ga", 0.0, 0.0, 0.1124], ["Ga", 0.1667, 0.3333, 0.1124], ["Ga", 0.3333, 0.6667, 0.1124], ["Ga", 0.3333, 0.1667, 0.1124], ["Ga", 0.5, 0.5, 0.1124], ["Ga", 0.6667, 0.8333, 0.1124], ["Ga", 0.5, 0.0, 0.1124], ["Ga", 0.6667, 0.3333, 0.1124], ["Ga", 0.8333, 0.6667, 0.1124], ["Ga", 0.8333, 0.1667, 0.1124], ["N", 0.1667, 0.6667, 0.1263], ["N", 0.3333, 1.0, 0.1263], ["N", 0.1667, 0.1667, 0.1263], ["N", 0.3333, 0.5, 0.1263], ["N", 0.5, 0.8333, 0.1263], ["N", 0.5, 0.3333, 0.1263], ["N", 0.6667, 0.6667, 0.1263], ["N", 0.8333, 1.0, 0.1263], ["N", 0.6667, 0.1667, 0.1263], ["N", 0.8333, 0.5, 0.1263], ["N", 0.0, 0.8333, 0.1263], ["N", 1.0, 0.3333, 0.1263], ["Ga", 0.1667, 0.6667, 0.1687], ["Ga", 0.3333, 1.0, 0.1687], ["Ga", 0.1667, 0.1667, 0.1687], ["Ga", 0.3333, 0.5, 0.1687], ["Ga", 0.5, 0.8333, 0.1687], ["Ga", 0.5, 0.3333, 0.1687], ["Ga", 0.6667, 0.6667, 0.1687], ["Ga", 0.8333, 1.0, 0.1687], ["Ga", 0.6667, 0.1667, 0.1687], ["Ga", 0.8333, 0.5, 0.1687], ["Ga", 0.0, 0.8333, 0.1687], ["Ga", 1.0, 0.3333, 0.1687], ["N", 0.0, 0.5, 0.1825], ["N", 0.1667, 0.8333, 0.1825], ["N", 0.0, 0.0, 0.1825], ["N", 0.1667, 0.3333, 0.1825], ["N", 0.3333, 0.6667, 0.1825], ["N", 0.3333, 0.1667, 0.1825], ["N", 0.5, 0.5, 0.1825], ["N", 0.6667, 0.8333, 0.1825], ["N", 0.5, 0.0, 0.1825], ["N", 0.6667, 0.3333, 0.1825], ["N", 0.8333, 0.6667, 0.1825], ["N", 0.8333, 0.1667, 0.1825], ["Ga", 0.0, 0.5, 0.2249], ["Ga", 0.1667, 0.8333, 0.2249], ["Ga", 0.0, 0.0, 0.2249], ["Ga", 0.1667, 0.3333, 0.2249], ["Ga", 0.3333, 0.6667, 0.2249], ["Ga", 0.3333, 0.1667, 0.2249], ["Ga", 0.5, 0.5, 0.2249], ["Ga", 0.6667, 0.8333, 0.2249], ["Ga", 0.5, 0.0, 0.2249], ["Ga", 0.6667, 0.3333, 0.2249], ["Ga", 0.8333, 0.6667, 0.2249], ["Ga", 0.8333, 0.1667, 0.2249], ["N", 0.1667, 0.6667, 0.2387], ["N", 0.3333, 1.0, 0.2387], ["N", 0.1667, 0.1667, 0.2387], ["N", 0.3333, 0.5, 0.2387], ["N", 0.5, 0.8333, 0.2387], ["N", 0.5, 0.3333, 0.2387], ["N", 0.6667, 0.6667, 0.2387], ["N", 0.8333, 1.0, 0.2387], ["N", 0.6667, 0.1667, 0.2387], ["N", 0.8333, 0.5, 0.2387], ["N", 0.0, 0.8333, 0.2387], ["N", 1.0, 0.3333, 0.2387], ["H", 0.3333, 1.0, 0.2608], ["H", 0.1667, 0.1667, 0.2608], ["H", 0.3333, 0.5, 0.2608], ["H", 0.5, 0.8333, 0.2608], ["H", 0.6667, 0.6667, 0.2608], ["H", 0.6667, 0.1667, 0.2608], ["H", 0.8333, 0.5, 0.2608], ["H", 0.0, 0.8333, 0.2608], ["H", 1.0, 0.3333, 0.2608], ["O", 0.8215, 0.3099, 0.7435], ["O", 0.7293, 0.9724, 0.6654], ["B", 0.3163, 0.6716, 0.7918], ["Ti", 0.0873, 0.2603, 0.718], ["Ti", 0.3472, 0.5264, 0.6627], ["O", 0.278, 0.8368, 0.7237], ["B", 0.8032, 0.5832, 0.6959], ["O", 0.5079, 0.0288, 0.7282], ["O", 0.0482, 0.8468, 0.6933], ["O", 0.2135, 0.4536, 0.8697], ["O", 0.6898, 0.962, 0.9036], ["O", 0.7302, 0.6072, 0.8111], ["B", 0.1412, 0.135, 0.6599], ["Ti", 0.6407, 0.5467, 0.7457], ["O", 0.9766, 0.492, 0.6468], ["O", 0.2258, 0.8519, 0.8716], ["O", 0.927, 0.1338, 0.7399], ["O", 0.2312, 0.9987, 0.9104], ["Ti", 0.8312, 0.3679, 0.6671], ["O", 0.6921, 0.9297, 0.7162], ["Ti", 0.6157, 0.8379, 0.8759], ["O", 0.4838, 0.4217, 0.7274], ["O", 0.7087, 0.085, 0.7698], ["O", 0.3933, 0.963, 0.8197], ["Ti", 0.3418, 0.9943, 0.941], ["O", 0.6358, 0.8304, 0.9598], ["B", 0.4096, 0.9066, 0.7133], ["O", 0.1582, 0.8246, 0.6474], ["O", 0.7857, 0.9142, 0.7928], ["O", 0.994, 0.0723, 0.9248], ["Ti", 0.3277, 0.4979, 0.8391], ["O", 0.445, 0.1122, 0.8632], ["B", 0.3311, 0.83, 0.886], ["Ti", 0.6403, 0.0028, 0.9402], ["O", 0.203, 0.8369, 0.9608], ["O", 0.551, 0.1924, 0.7664], ["O", 0.7684, 0.1813, 0.6914], ["O", 0.6981, 0.3415, 0.9017], ["Ti", 0.729, 0.2737, 0.7824], ["O", 0.3045, 0.6326, 0.9621], ["O", 0.5268, 0.6864, 0.9059], ["Ti", 0.6077, 0.7655, 0.7965], ["O", 0.4411, 0.8472, 0.8707], ["O", 0.5312, 0.6471, 0.8289], ["O", 0.2678, 0.347, 0.816], ["O", 0.8314, 0.4777, 0.6975], ["B", 0.2377, 0.8786, 0.7484], ["Ti", 0.8981, 0.0953, 0.7833], ["O", 0.6749, 0.7544, 0.6841], ["O", 0.7837, 0.1265, 0.9601], ["O", 0.9744, 0.1642, 0.8305], ["O", 0.682, 0.3339, 0.647], ["O", 0.9415, 0.9128, 0.9649], ["O", 0.2735, 0.1782, 0.6496], ["O", 0.7298, 0.7412, 0.8679], ["O", 0.3317, 0.478, 0.701], ["O", 0.2196, 0.6248, 0.7697], ["B", 0.1158, 0.647, 0.7605], ["O", 0.5393, 0.5188, 0.9579], ["O", 0.7084, 0.4594, 0.7711], ["O", 0.1301, 0.7788, 0.7637], ["O", 0.0215, 0.0434, 0.6462], ["Ti", 0.6378, 0.5626, 0.8466], ["O", 0.4852, 0.9675, 0.9632], ["O", 0.4718, 0.963, 0.6457], ["O", 0.025, 0.7813, 0.9005], ["O", 0.6894, 0.1736, 0.8727], ["Ti", 0.5988, 0.393, 0.9315], ["Ti", 0.6267, 0.6893, 0.9348], ["O", 0.4409, 0.8512, 0.6903], ["O", 0.2438, 0.3212, 0.7395], ["O", 0.1413, 0.9886, 0.8189], ["B", 0.1573, 0.88, 0.8958], ["O", 0.5948, 0.3671, 0.8462], ["Ti", 0.7671, 0.3636, 0.853], ["O", 0.4891, 0.5271, 0.6452], ["O", 0.44, 0.2936, 0.9104], ["O", 0.1181, 0.1856, 0.6865], ["O", 0.3471, 0.1282, 0.9625], ["O", 0.3719, 0.7093, 0.6483], ["O", 0.6539, 0.3376, 0.9617], ["O", 0.017, 0.5541, 0.9615], ["O", 0.7789, 0.6367, 0.7205], ["O", 0.108, 0.2516, 0.9609], ["O", 0.5609, 0.1022, 0.9185], ["B", 0.1627, 0.4231, 0.8975], ["O", 0.712, 0.5774, 0.9184], ["B", 0.7554, 0.512, 0.7984], ["Ti", 0.1387, 0.16, 0.8202], ["O", 0.8235, 0.8298, 0.9215], ["B", 0.9509, 0.419, 0.7352], ["B", 0.7422, 0.7206, 0.6634], ["O", 0.195, 0.4062, 0.6444], ["B", 0.3565, 0.4084, 0.7228], ["O", 0.0301, 0.3926, 0.7158], ["B", 0.6453, 0.2005, 0.8985], ["B", 0.9396, 0.2682, 0.8259], ["Ti", 0.7424, 0.102, 0.7316], ["B", 0.4263, 0.8451, 0.6606], ["O", 0.8142, 0.4433, 0.8114], ["O", 0.3096, 0.8079, 0.9147], ["O", 0.4549, 0.4594, 0.8634], ["O", 0.8389, 0.1997, 0.6449], ["Ti", 0.2782, 0.998, 0.8408], ["O", 0.6643, 0.1945, 0.8201], ["O", 0.7731, 0.777, 0.6361], ["Ti", 0.5556, 0.0381, 0.8419], ["O", 0.1382, 0.5166, 0.9118], ["O", 0.8122, 0.5615, 0.8653], ["O", 0.1365, 0.2988, 0.9093], ["Ti", 0.4278, 0.2754, 0.8711], ["B", 0.0817, 0.2114, 0.9327], ["B", 0.0994, 0.8369, 0.6704], ["O", 0.3198, 0.0133, 0.7577], ["O", 0.7857, 0.6272, 0.6689], ["B", 0.459, 0.081, 0.7514], ["O", 0.2566, 0.1669, 0.855], ["O", 0.911, 0.2738, 0.7968], ["Ti", 0.1783, 0.6436, 0.9407], ["O", 0.6488, 0.9356, 0.841], ["O", 0.9963, 0.5435, 0.749], ["O", 0.4531, 0.7745, 0.7867], ["O", 0.9239, 0.3454, 0.8467], ["O", 0.0713, 0.1235, 0.7831], ["B", 0.9245, 0.9442, 0.9374], ["Ti", 0.8405, 0.6989, 0.892], ["B", 0.6975, 0.8855, 0.6893], ["O", 0.5993, 0.6577, 0.7657], ["O", 0.2763, 0.6069, 0.8179], ["B", 0.7755, 0.1115, 0.6673]]}, "structure_after_r2scan": {"lattice_angstrom": [[9.567, 5.524, 0.0], [-9.567, 5.524, 0.0], [0.0, 0.0, 46.194]], "sites_fractional": [["Ga", 0.9987, 0.5023, 0.6077], ["Ga", 0.1649, 0.8348, 0.6074], ["Ga", 0.0035, 0.0064, 0.6078], ["Ga", 0.167, 0.341, 0.6066], ["Ga", 0.3386, 0.6732, 0.6063], ["Ga", 0.3238, 0.1676, 0.6106], ["Ga", 0.4968, 0.4993, 0.6056], ["Ga", 0.6767, 0.8277, 0.6062], ["Ga", 0.4981, 0.9984, 0.6072], ["Ga", 0.6655, 0.335, 0.6077], ["Ga", 0.828, 0.6754, 0.606], ["Ga", 0.8328, 0.168, 0.6051], ["N", 0.1688, 0.6694, 0.5943], ["N", 0.3314, 0.0034, 0.5948], ["N", 0.1666, 0.1743, 0.5928], ["N", 0.3337, 0.506, 0.5922], ["N", 0.5094, 0.8357, 0.5937], ["N", 0.495, 0.3294, 0.595], ["N", 0.6595, 0.6597, 0.59], ["N", 0.8343, 0.0007, 0.5936], ["N", 0.6633, 0.1664, 0.5934], ["N", 0.8321, 0.5071, 0.5943], ["N", 0.0004, 0.8372, 0.5936], ["N", 0.9987, 0.3364, 0.5928], ["Ga", 0.1668, 0.6668, 0.5515], ["Ga", 0.3329, 0.0014, 0.552], ["Ga", 0.1673, 0.168, 0.5513], ["Ga", 0.3334, 0.5007, 0.5507], ["Ga", 0.5018, 0.8336, 0.5512], ["Ga", 0.4986, 0.3319, 0.5521], ["Ga", 0.6655, 0.6655, 0.5494], ["Ga", 0.8339, 0.0, 0.5511], ["Ga", 0.6657, 0.1665, 0.5512], ["Ga", 0.833, 0.5011, 0.5517], ["Ga", 0.0003, 0.8341, 0.5513], ["Ga", 0.0007, 0.3341, 0.551], ["N", 0.0, 0.5, 0.5373], ["N", 0.1667, 0.8333, 0.5373], ["N", 0.0, 0.0, 0.5373], ["N", 0.1667, 0.3333, 0.5373], ["N", 0.3333, 0.6667, 0.5373], ["N", 0.3333, 0.1667, 0.5373], ["N", 0.5, 0.5, 0.5373], ["N", 0.6667, 0.8333, 0.5373], ["N", 0.5, 0.0, 0.5373], ["N", 0.6667, 0.3333, 0.5373], ["N", 0.8333, 0.6667, 0.5373], ["N", 0.8333, 0.1667, 0.5373], ["Ga", 0.0, 0.5, 0.4949], ["Ga", 0.1667, 0.8333, 0.4949], ["Ga", 0.0, 0.0, 0.4949], ["Ga", 0.1667, 0.3333, 0.4949], ["Ga", 0.3333, 0.6667, 0.4949], ["Ga", 0.3333, 0.1667, 0.4949], ["Ga", 0.5, 0.5, 0.4949], ["Ga", 0.6667, 0.8333, 0.4949], ["Ga", 0.5, 0.0, 0.4949], ["Ga", 0.6667, 0.3333, 0.4949], ["Ga", 0.8333, 0.6667, 0.4949], ["Ga", 0.8333, 0.1667, 0.4949], ["N", 0.1667, 0.6667, 0.4811], ["N", 0.3333, 1.0, 0.4811], ["N", 0.1667, 0.1667, 0.4811], ["N", 0.3333, 0.5, 0.4811], ["N", 0.5, 0.8333, 0.4811], ["N", 0.5, 0.3333, 0.4811], ["N", 0.6667, 0.6667, 0.4811], ["N", 0.8333, 1.0, 0.4811], ["N", 0.6667, 0.1667, 0.4811], ["N", 0.8333, 0.5, 0.4811], ["N", 0.0, 0.8333, 0.4811], ["N", 1.0, 0.3333, 0.4811], ["Ga", 0.1667, 0.6667, 0.4387], ["Ga", 0.3333, 1.0, 0.4387], ["Ga", 0.1667, 0.1667, 0.4387], ["Ga", 0.3333, 0.5, 0.4387], ["Ga", 0.5, 0.8333, 0.4387], ["Ga", 0.5, 0.3333, 0.4387], ["Ga", 0.6667, 0.6667, 0.4387], ["Ga", 0.8333, 1.0, 0.4387], ["Ga", 0.6667, 0.1667, 0.4387], ["Ga", 0.8333, 0.5, 0.4387], ["Ga", 0.0, 0.8333, 0.4387], ["Ga", 1.0, 0.3333, 0.4387], ["N", 0.0, 0.5, 0.4249], ["N", 0.1667, 0.8333, 0.4249], ["N", 0.0, 0.0, 0.4249], ["N", 0.1667, 0.3333, 0.4249], ["N", 0.3333, 0.6667, 0.4249], ["N", 0.3333, 0.1667, 0.4249], ["N", 0.5, 0.5, 0.4249], ["N", 0.6667, 0.8333, 0.4249], ["N", 0.5, 0.0, 0.4249], ["N", 0.6667, 0.3333, 0.4249], ["N", 0.8333, 0.6667, 0.4249], ["N", 0.8333, 0.1667, 0.4249], ["Ga", 0.0, 0.5, 0.3825], ["Ga", 0.1667, 0.8333, 0.3825], ["Ga", 0.0, 0.0, 0.3825], ["Ga", 0.1667, 0.3333, 0.3825], ["Ga", 0.3333, 0.6667, 0.3825], ["Ga", 0.3333, 0.1667, 0.3825], ["Ga", 0.5, 0.5, 0.3825], ["Ga", 0.6667, 0.8333, 0.3825], ["Ga", 0.5, 0.0, 0.3825], ["Ga", 0.6667, 0.3333, 0.3825], ["Ga", 0.8333, 0.6667, 0.3825], ["Ga", 0.8333, 0.1667, 0.3825], ["N", 0.1667, 0.6667, 0.3686], ["N", 0.3333, 1.0, 0.3686], ["N", 0.1667, 0.1667, 0.3686], ["N", 0.3333, 0.5, 0.3686], ["N", 0.5, 0.8333, 0.3686], ["N", 0.5, 0.3333, 0.3686], ["N", 0.6667, 0.6667, 0.3686], ["N", 0.8333, 1.0, 0.3686], ["N", 0.6667, 0.1667, 0.3686], ["N", 0.8333, 0.5, 0.3686], ["N", 0.0, 0.8333, 0.3686], ["N", 1.0, 0.3333, 0.3686], ["H", 0.3333, 1.0, 0.3466], ["H", 0.1667, 0.1667, 0.3466], ["H", 0.3333, 0.5, 0.3466], ["H", 0.5, 0.8333, 0.3466], ["H", 0.6667, 0.6667, 0.3466], ["H", 0.6667, 0.1667, 0.3466], ["H", 0.8333, 0.5, 0.3466], ["H", 0.0, 0.8333, 0.3466], ["H", 1.0, 0.3333, 0.3466], ["Ga", 0.0029, 0.5049, 0.9993], ["Ga", 0.172, 0.8311, 0.0005], ["Ga", 0.0008, 0.9988, 0.9997], ["Ga", 0.1622, 0.3251, 0.9974], ["Ga", 0.3321, 0.6622, 0.0009], ["Ga", 0.3348, 0.1619, 0.0009], ["Ga", 0.5021, 0.4989, 0.9984], ["Ga", 0.668, 0.8367, 0.0001], ["Ga", 0.4988, 0.9955, 0.0028], ["Ga", 0.6641, 0.3304, 0.0], ["Ga", 0.8391, 0.6698, 0.0056], ["Ga", 0.832, 0.166, 0.999], ["N", 0.1688, 0.6656, 0.0155], ["N", 0.3343, 0.9974, 0.0158], ["N", 0.1677, 0.1628, 0.0136], ["N", 0.3324, 0.4919, 0.0124], ["N", 0.4999, 0.8277, 0.015], ["N", 0.4992, 0.3336, 0.0137], ["N", 0.669, 0.6684, 0.0131], ["N", 0.8347, 0.0014, 0.0138], ["N", 0.6666, 0.1664, 0.0142], ["N", 0.832, 0.4984, 0.0139], ["N", 0.0066, 0.8334, 0.0149], ["N", 0.9993, 0.3339, 0.0122], ["Ga", 0.167, 0.6669, 0.0566], ["Ga", 0.3331, 0.9996, 0.057], ["Ga", 0.167, 0.1665, 0.0557], ["Ga", 0.3326, 0.498, 0.0552], ["Ga", 0.4995, 0.8321, 0.0566], ["Ga", 0.4996, 0.3334, 0.0559], ["Ga", 0.6655, 0.6669, 0.0563], ["Ga", 0.8335, 0.0006, 0.0559], ["Ga", 0.6671, 0.1668, 0.0562], ["Ga", 0.8334, 0.4985, 0.0565], ["Ga", 0.0026, 0.8348, 0.0569], ["Ga", 0.0001, 0.3334, 0.0551], ["N", 0.0, 0.5, 0.0701], ["N", 0.1667, 0.8333, 0.0701], ["N", 0.0, 0.0, 0.0701], ["N", 0.1667, 0.3333, 0.0701], ["N", 0.3333, 0.6667, 0.0701], ["N", 0.3333, 0.1667, 0.0701], ["N", 0.5, 0.5, 0.0701], ["N", 0.6667, 0.8333, 0.0701], ["N", 0.5, 0.0, 0.0701], ["N", 0.6667, 0.3333, 0.0701], ["N", 0.8333, 0.6667, 0.0701], ["N", 0.8333, 0.1667, 0.0701], ["Ga", 0.0, 0.5, 0.1124], ["Ga", 0.1667, 0.8333, 0.1124], ["Ga", 0.0, 0.0, 0.1124], ["Ga", 0.1667, 0.3333, 0.1124], ["Ga", 0.3333, 0.6667, 0.1124], ["Ga", 0.3333, 0.1667, 0.1124], ["Ga", 0.5, 0.5, 0.1124], ["Ga", 0.6667, 0.8333, 0.1124], ["Ga", 0.5, 0.0, 0.1124], ["Ga", 0.6667, 0.3333, 0.1124], ["Ga", 0.8333, 0.6667, 0.1124], ["Ga", 0.8333, 0.1667, 0.1124], ["N", 0.1667, 0.6667, 0.1263], ["N", 0.3333, 1.0, 0.1263], ["N", 0.1667, 0.1667, 0.1263], ["N", 0.3333, 0.5, 0.1263], ["N", 0.5, 0.8333, 0.1263], ["N", 0.5, 0.3333, 0.1263], ["N", 0.6667, 0.6667, 0.1263], ["N", 0.8333, 1.0, 0.1263], ["N", 0.6667, 0.1667, 0.1263], ["N", 0.8333, 0.5, 0.1263], ["N", 0.0, 0.8333, 0.1263], ["N", 1.0, 0.3333, 0.1263], ["Ga", 0.1667, 0.6667, 0.1687], ["Ga", 0.3333, 1.0, 0.1687], ["Ga", 0.1667, 0.1667, 0.1687], ["Ga", 0.3333, 0.5, 0.1687], ["Ga", 0.5, 0.8333, 0.1687], ["Ga", 0.5, 0.3333, 0.1687], ["Ga", 0.6667, 0.6667, 0.1687], ["Ga", 0.8333, 1.0, 0.1687], ["Ga", 0.6667, 0.1667, 0.1687], ["Ga", 0.8333, 0.5, 0.1687], ["Ga", 0.0, 0.8333, 0.1687], ["Ga", 1.0, 0.3333, 0.1687], ["N", 0.0, 0.5, 0.1825], ["N", 0.1667, 0.8333, 0.1825], ["N", 0.0, 0.0, 0.1825], ["N", 0.1667, 0.3333, 0.1825], ["N", 0.3333, 0.6667, 0.1825], ["N", 0.3333, 0.1667, 0.1825], ["N", 0.5, 0.5, 0.1825], ["N", 0.6667, 0.8333, 0.1825], ["N", 0.5, 0.0, 0.1825], ["N", 0.6667, 0.3333, 0.1825], ["N", 0.8333, 0.6667, 0.1825], ["N", 0.8333, 0.1667, 0.1825], ["Ga", 0.0, 0.5, 0.2249], ["Ga", 0.1667, 0.8333, 0.2249], ["Ga", 0.0, 0.0, 0.2249], ["Ga", 0.1667, 0.3333, 0.2249], ["Ga", 0.3333, 0.6667, 0.2249], ["Ga", 0.3333, 0.1667, 0.2249], ["Ga", 0.5, 0.5, 0.2249], ["Ga", 0.6667, 0.8333, 0.2249], ["Ga", 0.5, 0.0, 0.2249], ["Ga", 0.6667, 0.3333, 0.2249], ["Ga", 0.8333, 0.6667, 0.2249], ["Ga", 0.8333, 0.1667, 0.2249], ["N", 0.1667, 0.6667, 0.2387], ["N", 0.3333, 1.0, 0.2387], ["N", 0.1667, 0.1667, 0.2387], ["N", 0.3333, 0.5, 0.2387], ["N", 0.5, 0.8333, 0.2387], ["N", 0.5, 0.3333, 0.2387], ["N", 0.6667, 0.6667, 0.2387], ["N", 0.8333, 1.0, 0.2387], ["N", 0.6667, 0.1667, 0.2387], ["N", 0.8333, 0.5, 0.2387], ["N", 0.0, 0.8333, 0.2387], ["N", 1.0, 0.3333, 0.2387], ["H", 0.3333, 1.0, 0.2608], ["H", 0.1667, 0.1667, 0.2608], ["H", 0.3333, 0.5, 0.2608], ["H", 0.5, 0.8333, 0.2608], ["H", 0.6667, 0.6667, 0.2608], ["H", 0.6667, 0.1667, 0.2608], ["H", 0.8333, 0.5, 0.2608], ["H", 0.0, 0.8333, 0.2608], ["H", 1.0, 0.3333, 0.2608], ["O", 0.8441, 0.3025, 0.7455], ["O", 0.7345, 0.9673, 0.6656], ["B", 0.3312, 0.6758, 0.7951], ["Ti", 0.1029, 0.246, 0.7197], ["Ti", 0.3531, 0.521, 0.6634], ["O", 0.2953, 0.8224, 0.7255], ["B", 0.819, 0.5837, 0.6965], ["O", 0.5214, 0.0224, 0.7276], ["O", 0.1034, 0.8907, 0.6947], ["O", 0.2363, 0.4666, 0.8732], ["O", 0.7, 0.9665, 0.9044], ["O", 0.7541, 0.6073, 0.8101], ["B", 0.1462, 0.1278, 0.66], ["Ti", 0.6588, 0.5427, 0.7455], ["O", 0.9776, 0.4818, 0.6467], ["O", 0.2336, 0.8474, 0.8728], ["O", 0.9367, 0.1193, 0.7402], ["O", 0.2294, 0.9905, 0.9108], ["Ti", 0.8307, 0.362, 0.6669], ["O", 0.703, 0.9258, 0.7165], ["Ti", 0.6321, 0.8432, 0.8765], ["O", 0.5076, 0.4168, 0.7257], ["O", 0.7169, 0.0754, 0.7699], ["O", 0.3968, 0.9676, 0.8218], ["Ti", 0.3454, 0.995, 0.9414], ["O", 0.6417, 0.8335, 0.9598], ["B", 0.4235, 0.8969, 0.7138], ["O", 0.1505, 0.8121, 0.647], ["O", 0.7984, 0.9065, 0.7933], ["O", 0.9965, 0.0718, 0.9246], ["Ti", 0.3464, 0.5069, 0.8419], ["O", 0.4557, 0.1098, 0.8667], ["B", 0.3413, 0.8298, 0.887], ["Ti", 0.6438, 0.0046, 0.9404], ["O", 0.2067, 0.8382, 0.9612], ["O", 0.5665, 0.1887, 0.765], ["O", 0.7805, 0.1789, 0.6918], ["O", 0.6538, 0.3292, 0.8983], ["Ti", 0.7377, 0.2625, 0.7841], ["O", 0.3018, 0.6304, 0.9622], ["O", 0.5352, 0.6892, 0.9057], ["Ti", 0.6192, 0.76, 0.7948], ["O", 0.4537, 0.8508, 0.8719], ["O", 0.5506, 0.6465, 0.8274], ["O", 0.2798, 0.3605, 0.8187], ["O", 0.8375, 0.4718, 0.6978], ["B", 0.2531, 0.8703, 0.7491], ["Ti", 0.9062, 0.0852, 0.7819], ["O", 0.6865, 0.7508, 0.6846], ["O", 0.7862, 0.1298, 0.96], ["O", 0.0067, 0.1813, 0.8406], ["O", 0.6823, 0.3314, 0.647], ["O", 0.9445, 0.9128, 0.9649], ["O", 0.2773, 0.169, 0.6492], ["O", 0.7451, 0.7416, 0.8679], ["O", 0.3485, 0.4684, 0.701], ["O", 0.2269, 0.6174, 0.7746], ["B", 0.1295, 0.6415, 0.7625], ["O", 0.5396, 0.5215, 0.9583], ["O", 0.724, 0.4537, 0.7706], ["O", 0.1439, 0.7738, 0.7645], ["O", 0.0248, 0.038, 0.6463], ["Ti", 0.6559, 0.5654, 0.8453], ["O", 0.4878, 0.9676, 0.9635], ["O", 0.471, 0.956, 0.6458], ["O", 0.0307, 0.7643, 0.9023], ["O", 0.6979, 0.1767, 0.8741], ["Ti", 0.5823, 0.3931, 0.933], ["Ti", 0.6334, 0.6932, 0.9349], ["O", 0.4523, 0.8435, 0.69], ["O", 0.2667, 0.3052, 0.7387], ["O", 0.1359, 0.9881, 0.8259], ["B", 0.1608, 0.8684, 0.8969], ["O", 0.6059, 0.3687, 0.8429], ["Ti", 0.7734, 0.3647, 0.8533], ["O", 0.4942, 0.5245, 0.645], ["O", 0.4215, 0.2983, 0.9124], ["O", 0.1263, 0.1795, 0.6864], ["O", 0.3515, 0.1313, 0.9623], ["O", 0.3748, 0.703, 0.6481], ["O", 0.6504, 0.3357, 0.9609], ["O", 0.0153, 0.5586, 0.9619], ["O", 0.8011, 0.6413, 0.7211], ["O", 0.1039, 0.2454, 0.9618], ["O", 0.5571, 0.0973, 0.9186], ["B", 0.1685, 0.4283, 0.8993], ["O", 0.7101, 0.5734, 0.9186], ["B", 0.7728, 0.5076, 0.7978], ["Ti", 0.1513, 0.169, 0.8248], ["O", 0.8307, 0.8282, 0.9214], ["B", 0.9729, 0.4109, 0.7373], ["B", 0.7559, 0.7203, 0.6639], ["O", 0.2016, 0.3992, 0.6449], ["B", 0.3768, 0.3976, 0.7219], ["O", 0.055, 0.3839, 0.7189], ["B", 0.6282, 0.193, 0.8973], ["B", 0.9503, 0.2605, 0.831], ["Ti", 0.7524, 0.0977, 0.7318], ["B", 0.4311, 0.8382, 0.6605], ["O", 0.8284, 0.4356, 0.8109], ["O", 0.3195, 0.8088, 0.9157], ["O", 0.4817, 0.4704, 0.865], ["O", 0.8376, 0.1933, 0.6446], ["Ti", 0.2864, 0.0039, 0.8441], ["O", 0.6649, 0.1867, 0.8203], ["O", 0.7772, 0.7718, 0.6362], ["Ti", 0.5607, 0.0361, 0.8438], ["O", 0.1337, 0.5172, 0.9125], ["O", 0.8206, 0.5551, 0.8663], ["O", 0.136, 0.3018, 0.9107], ["Ti", 0.4536, 0.2874, 0.8735], ["B", 0.0811, 0.2106, 0.9333], ["B", 0.1253, 0.8545, 0.671], ["O", 0.3343, 0.0069, 0.7574], ["O", 0.8098, 0.6352, 0.6696], ["B", 0.4728, 0.0754, 0.7508], ["O", 0.2901, 0.186, 0.8545], ["O", 0.9095, 0.2427, 0.8019], ["Ti", 0.177, 0.6454, 0.9412], ["O", 0.662, 0.9401, 0.8424], ["O", 0.0156, 0.5388, 0.7491], ["O", 0.466, 0.7752, 0.787], ["O", 0.9294, 0.3461, 0.8487], ["O", 0.0837, 0.1344, 0.7874], ["B", 0.9292, 0.9443, 0.9374], ["Ti", 0.846, 0.6929, 0.8932], ["B", 0.7065, 0.8811, 0.6896], ["O", 0.6084, 0.6496, 0.7645], ["O", 0.3018, 0.6258, 0.8224], ["B", 0.7821, 0.1069, 0.6676]]}, "definitions": "The barrier for holes is the channel's valence edge less the insulator's, and that for electrons is the insulator's conduction edge less the channel's. By our own rule, the glass's valence edge passes over one filled level for every 20 anions, which in oxides usually puts it 0.2 to 0.7 eV under the highest, and with nitrogen can put it further. Its conduction edge passes over up to as many empty levels that are spread over fewer than ten atoms.", "run_times": ["r²SCAN and HSE06 on the channel's crystal (4 atoms): 11 s on 16 vCPUs (Intel Xeon).", "melt, quench and vibrations of the glass with PET-MAD, 6 runs (110 atoms): 1,914 to 2,860 s each on 4 vCPUs (AMD EPYC).", "r²SCAN relaxation of the glass in the DFT code, 6 runs (110 atoms): 242 to 987 s each on 16 vCPUs (AMD EPYC, Intel Xeon).", "levels of the glass in the DFT code, once with HSE06 and twice with dielectric-dependent PBE0, 6 runs (110 atoms): 272 to 730 s each on 16 vCPUs (AMD EPYC, Intel Xeon).", "melt and quench of the insulator on the channel with PET-MAD, 10 runs (298 atoms): 1,290 to 2,021 s each on 16 vCPUs (AMD EPYC).", "r²SCAN relaxation of the stack in the DFT code, 10 runs (388 atoms): 454 to 888 s each on 16 vCPUs (AMD EPYC)."]}